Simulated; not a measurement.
{"formula": "MgNi4P2", "space_group": "R-3m", "property": "relaxed structure and formation energy", "method": {"name": "r²SCAN", "program": "dft", "known_error": "On compounds other than oxides and halides in our tests, it missed measured formation enthalpies by 0.06 eV per atom and volumes by 1.6% on average. Its competing phases and elements may have used any of our builds. Put on one zero, their energies agreed within 0.13 meV per atom in nine of ten, but about one magnetic run in fifty ended in another state."}, "notes": ["A learned potential took the relaxation's first steps, and DFT finished it. No distortion of lower symmetry was looked for, except any that an order of spins or orbitals brings, so the crystal may be unstable against one.", "The hull is built from a list of measured and predicted phases of these elements, in the same method. Most of those were relaxed by a learned potential and then loosely by DFT, which in a few left the potential's cell as it was.", "In our tests the cohesive energies of 22 transition metals missed by 0.4 eV per atom on average, and a compound carries its elements' errors in proportion.", "The states at the Fermi level are averaged over about 0.1 eV.", "A label such as Ni1 counts that element's sites, in the structure's order.", "The formation energy is relative to hcp Mg, ferromagnetic fcc Ni and black P (measured enthalpies usually start from red P or else from white P, which lies higher)."], "values": {"formation_energy_eV_per_atom": -0.466, "energy_above_hull_meV_per_atom": 103, "cohesive_energy_eV_per_atom": 4.34, "band_gap_eV": 0.0, "states_at_fermi_level_per_eV_per_atom": 0.54, "unenhanced_sommerfeld_coefficient_mJ_per_K2_per_mol_of_atoms": 1.27, "density_g_per_cm3": 6.09, "volume_Å3_per_atom": 12.51, "magnetic_order": "none", "dimensions_of_bonding": 3, "is_polar": false, "nearest_neighbours_Å": {"Ni–P": 2.18, "Mg–Ni": 2.8}, "neighbours": {"Mg": "8 Ni (6 at 2.80 and 2 at 2.92 Å) and 6 P at 2.92 Å [MgP₆ octahedron, angles 80 to 100°]", "Ni1": "4 P (1 at 2.24 and 3 at 2.38 Å), 6 Ni (3 at 2.47 and 3 at 2.52 Å) and 1 Mg at 2.92 Å [NiP₄ tetrahedron, angles 105 to 114°]", "Ni2": "3 P at 2.18 Å, 3 Ni at 2.47 Å and 3 Mg at 2.80 Å", "P": "7 Ni (3 at 2.18, 1 at 2.24 and 3 at 2.38 Å) and 3 Mg at 2.92 Å"}, "shortest_distances_of_other_pairs_Å": {"Mg–Mg": 3.77}, "lowest_mixture_of_other_formulas": [{"formula": "Mg2Ni7P4", "space_group": "Pmn2_1", "share_of_atoms": 0.782, "formation_energy_eV_per_atom": -0.593, "structure_is_by_analogy": true}, {"formula": "Mg3Ni20P6", "space_group": "Fm-3m", "share_of_atoms": 0.218, "formation_energy_eV_per_atom": -0.476, "structure_is_from": "the Materials Project"}], "energy_above_that_mixture_meV_per_atom": 101}, "structure": {"cell": {"a": 3.768, "c": 21.361}, "sites": [["Mg", "3a", 0, 0, 0], ["Ni", "6c", 0, 0, 0.1368], ["Ni", "6c", 0, 0, 0.4158], ["P", "6c", 0, 0, 0.2419]], "relaxed_in": "r²SCAN", "before_relaxation": {"source": "a calculated one from the Alexandria database", "space_group": "R-3m", "cell": {"a": 3.811, "c": 21.353}, "sites": [["Mg", "3a", 0, 0, 0], ["Ni", "6c", 0, 0, 0.1356], ["Ni", "6c", 0, 0, 0.4135], ["P", "6c", 0, 0, 0.2415]]}}, "notes_on_the_results": {"notes": ["Through its 6 P, Mg shares faces with 2 Ni, edges with 6 Mg and 6 Ni, and corners with 24 Ni. Through its 4 P, Ni1 shares a face with 1 Mg, edges with 6 Ni, and corners with 9 Mg and 12 Ni (Ni–P–Ni 95 to 161°). Through its 3 P, Ni2 shares edges with 3 Mg and 3 Ni, and corners with 3 Mg and 12 Ni (Ni–P–Ni 95 to 161°).", "The crystal lies 103 meV per atom above another structure of this formula, one from Alexandria in space group P4_2/mnm. That structure has a formation energy of −0.569 eV per atom and 12.0 Å³ per atom, and is listed with 14 atoms in its primitive cell. On its own mesh of k-points, that structure's gap is zero in r²SCAN.", "No lower state came from starting with parallel or opposed spins."]}, "run_times": {"relaxation_and_ground_state": ["The learned potential PET-OMat, first guess at the structure, which DFT may not use (7 atoms): 10 s on 4 vCPUs (AMD EPYC).", "r²SCAN single point, 9 runs: from 8 s (7 atoms, 108 k-points, spin-polarised) to 29 s (14 atoms, 200 k-points, spin-polarised, light settings) on 4 vCPUs (Intel Xeon), summing to 2.4 min.", "r²SCAN single point, 2 runs (14 atoms, 200 k-points, spin-polarised, light settings): 21 to 23 s each on 16 vCPUs (Intel Xeon).", "r²SCAN relaxation (7 atoms, 500 k-points, 7 steps): 20 s on 4 vCPUs (Intel Xeon).", "r²SCAN single point with band energies (7 atoms, 578 k-points, bands at 267 k-points): 25 s on 4 vCPUs (Intel Xeon).", "Together these used 25 vCPU-minutes."]}}